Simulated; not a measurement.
{"material": "amorphous W₇₈Ca₂₂", "nominal_atomic_percent": {"Ca": 22.0, "W": 78.0}, "how_its_cells_were_made": "The learned potential PET-MAD-S 1.6 cooled 6 melts of about 100 atoms (starting temperature 3000 to 3400 K) at 33 to 38 K/ps, with its pressure corrected to DFT's, to 45% of their starting temperature, and then to 300 K in a few ps. VASP, in r²SCAN at one k-point, without spin, then relaxed each glass's atoms and volume at 0 K. So fast a quench leaves more disorder than a real glass has, and the composition may really crystallise or unmix.", "caution": "Some of these results are doubtful; see the notes after them.", "cell": "Number 4 of 6. One cell's values scatter about the glass's.", "atoms_in_the_cell": {"Ca": 22, "W": 78}, "structure": {"method": "A learned potential's quench, relaxed in r²SCAN by VASP.", "cubic_cell_side_angstrom": 12.718, "positions_angstrom": {"Ca": [[7.36, 0.22, 3.96], [9.88, 6.86, 4.45], [7.51, 8.44, 0.59], [6.61, 3.08, 5.67], [3.56, 5.28, 1.35], [6.24, 8.14, 7.7], [5.89, 8.97, 4.57], [2.96, 7.5, 3.74], [9.18, 3.33, 3.32], [9.0, 1.16, 0.5], [9.95, 10.74, 1.0], [0.22, 7.45, 12.41], [12.18, 5.52, 2.22], [5.37, 10.8, 1.56], [9.15, 10.11, 3.82], [5.84, 2.73, 1.39], [6.39, 5.88, 3.48], [6.17, 6.44, 11.2], [8.88, 5.53, 1.1], [0.04, 9.07, 2.64], [7.91, 3.69, 11.11], [3.42, 8.26, 12.31]], "W": [[5.78, 11.64, 9.1], [10.94, 10.06, 8.74], [1.52, 1.04, 1.02], [0.79, 8.69, 7.82], [6.44, 4.82, 8.42], [0.19, 11.28, 7.35], [2.78, 11.59, 8.65], [0.32, 7.47, 5.51], [3.74, 9.11, 9.25], [7.1, 10.97, 6.46], [11.45, 9.45, 5.84], [0.88, 3.71, 0.27], [2.25, 11.51, 2.96], [4.05, 6.17, 8.99], [9.72, 9.31, 11.07], [12.69, 5.64, 7.78], [12.37, 11.49, 4.54], [11.92, 3.09, 4.41], [9.81, 1.88, 5.99], [3.62, 4.36, 4.63], [10.58, 2.15, 10.32], [12.52, 12.65, 9.57], [10.12, 12.02, 10.85], [4.78, 0.47, 7.1], [3.6, 0.99, 2.75], [1.55, 10.97, 0.37], [5.93, 0.72, 11.32], [12.01, 2.86, 8.27], [4.1, 10.98, 11.09], [7.72, 0.56, 7.26], [4.3, 10.54, 6.76], [1.31, 9.84, 10.14], [0.88, 1.08, 3.85], [10.31, 0.39, 8.27], [4.98, 5.64, 6.36], [3.26, 8.19, 6.86], [8.15, 0.72, 9.97], [7.55, 11.28, 11.63], [6.21, 2.14, 8.81], [12.25, 0.89, 6.36], [12.05, 0.79, 12.29], [12.46, 4.91, 10.44], [4.62, 3.77, 10.34], [1.69, 6.94, 9.59], [2.44, 5.76, 6.87], [11.73, 7.64, 9.79], [12.35, 12.16, 1.89], [8.8, 2.95, 8.2], [10.18, 5.12, 9.11], [4.09, 3.35, 7.49], [9.96, 6.52, 11.27], [8.93, 9.07, 6.79], [8.54, 5.95, 7.26], [0.87, 2.39, 10.74], [11.1, 3.75, 12.36], [8.36, 10.79, 8.81], [1.98, 3.98, 8.93], [6.34, 9.46, 10.45], [1.82, 1.26, 8.06], [11.92, 2.33, 1.88], [3.88, 1.24, 9.81], [1.93, 12.64, 11.12], [8.74, 7.69, 9.28], [12.1, 10.56, 11.64], [3.26, 2.51, 12.3], [10.76, 4.4, 6.43], [9.84, 11.71, 6.15], [4.0, 0.2, 0.24], [3.41, 1.89, 5.25], [4.4, 11.97, 4.6], [10.71, 0.63, 3.82], [1.7, 9.84, 5.38], [2.43, 5.06, 11.23], [10.81, 7.36, 7.32], [1.3, 3.14, 6.28], [0.87, 5.13, 4.77], [2.19, 12.35, 5.8], [1.89, 3.31, 2.99]]}}, "density": {"method": "The volume that VASP's r²SCAN gave after the learned potential's quench.", "known_error": "Against 31 measured amorphous metals it was 3% high on average, and its root-mean-square error in a change was 9%.", "g_per_cm3": 12.3}, "resistivity": {"method": "Calculated by the Kubo–Greenwood formula, in r²SCAN without spin, by our plane-wave PAW DFT code, at 500 eV on a shifted 3×3×3 mesh. The formula's delta function is broadened to a half-width of 0.1 eV at 1/e of its height. The conductivity is averaged over the axes. The structure is VASP's relaxed one, with no thermal motion, so the temperature enters only by the Fermi function. Spin–orbit coupling, localisation beyond the cell, and a real sample's impurities, voids and surfaces are left out.", "known_error": "It narrowly missed our bar on 93 measured amorphous metals with under 40% of Mn, Fe and Co. It was about 10% low on average, and the root-mean-square error of the logarithm was 26% (32% among films), against 53% for one constant. By a split made afterwards, the 71 that are based on transition metals give 21% against 28%, with 83% of clearly different pairs in the right order, where our bar is 85%. All ten that measure over 300 µΩ cm came out at 0.4 to 0.7 of that. Only one of the 93 held nitrogen, and none was a boride or phosphide of an early transition metal.", "cautions": ["Some of these results are doubtful; see the notes after them."], "at_300_k_microohm_cm": 187.0, "at_other_broadenings_microohm_cm": {"0.05 eV": 203.0, "0.2 eV": 179.0, "0.4 eV": 170.0}, "notes_on_the_results": {"cautions": ["In this cell, the program found no broadening at which the conductivity is level at 300 K.", "Among the checked alloys that were calculated at 100 to 200 µΩ cm, one constant did as well as this method (22%), so a small difference from another such alloy may not be real."]}}, "density_of_states": {"method": "Our sums over the same levels, in r²SCAN without spin, by our plane-wave PAW DFT code, each broadened by exp(−x²/s²) with s = 0.15 eV, and counting both spins.", "known_error": "It wasn't checked against measurements. A measured Sommerfeld coefficient is larger than the bare one, by the electrons' coupling to vibrations and spins.", "at_the_fermi_level_per_ev_and_atom": 0.78}, "notes_on_the_results": {"caution": ["Some or all of this alloy's cells have partly unmixed, into domains about as wide as a cell. So the values can depend on the cell's size, and needn't be a uniform glass's."]}, "run_times": ["r²SCAN ground state and Kubo–Greenwood sums in our DFT code (100 atoms): 510 s on 16 vCPUs (AMD EPYC)."]}